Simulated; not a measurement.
{"formula": "Ca2ZrS4", "space_group": "Pbam", "property": "large polarons", "method": {"name": "r²SCAN, by Fröhlich's model and Feynman's solution of it, from the band masses, the Born charges and the vibrations at Γ", "program": "dft", "known_error": "In our tests on six simple semiconductors and halides, the electrons' coupling lay within 20% of the value that follows from measurements in five (listed by Devreese, arXiv:cond-mat/0004497) and was half of it in CuCl (whose measured phonon we took from memory), and holes, edges of d or f bands and compounds of Pb, Bi or Po weren't tested."}, "notes": ["Masses are in electron masses, at the polar phonons' energy from each band edge, and α is the Fröhlich coupling. The model leaves out short-range forces, which can trap a carrier whatever its α.", "The remaining notes are on the crystal's structure and ground state.", "The gap in r²SCAN is typically 20 to 30% too narrow, by our tests."], "structure": {"cell": {"a": 6.999, "b": 11.764, "c": 3.888}, "sites": [["Ca", "4g", 0.0943, 0.3169, 0], ["Zr", "2b", 0, 0, 0.5], ["S", "4g", 0.238, 0.0453, 0], ["S", "4h", 0.1213, 0.7965, 0.5]], "relaxed_in": "r²SCAN", "starting_structure": "a calculated one from the Alexandria database"}, "values": {"electron_frohlich_coupling": 2.6, "electron_polaron_binding_meV": 90, "electron_polaron_mass_m_e": 1.6, "hole_frohlich_coupling": 2.61, "hole_polaron_binding_meV": 89, "hole_polaron_mass_m_e": 1.7, "mean_longitudinal_polar_phonon_meV": 33}, "ground_state": {"method": "r²SCAN", "program": "dft", "energy_above_hull_meV_per_atom": 23, "magnetic_order": "none"}, "notes_on_the_results": {"notes": ["ε∞ is 6.01 and ε₀ is 36.6, and 1/ε∞ − 1/ε₀, as a mean over directions, is 0.131. The longitudinal polar modes that screen most lie between 11 and 45 meV. One mean stands for them only roughly.", "Electrons, at Γ: the conductivity mass is 0.74, and α uses ⟨√m⟩² = 0.94. Summed over the polar modes, α is 2.60, and with a mean phonon of 33 meV the length √(ħ/2mω) is 11.1 Å. The polaron is bound by 89.6 meV, and its mass is 1.6. With the band's anisotropy, the coupling adds to the polaron's mass, to first order, as α = 3.66 would in a round band. By direction and band, the masses run from about 0.32 to 4.6 or more, so one mass stands for them only roughly.", "Holes, at Γ: the conductivity mass is 0.93, and α uses ⟨√m⟩² = 0.89. Summed over the polar modes, α is 2.61, and with a mean phonon of 33 meV the length √(ħ/2mω) is 11.4 Å. The polaron is bound by 88.7 meV, and its mass is 1.7. With the band's anisotropy, the coupling adds to the polaron's mass, to first order, as α = 2.88 would in a round band. By direction and band, the masses run from about 0.50 to 1.7 or more, so one mass stands for them only roughly.", "Each band within 0.12 eV of an edge is calculated out to 0.4 Å⁻¹ from it, and interpolated smoothly between the calculated directions. The conductivity mass is from the carriers' mean squared speed in those bands, by Boltzmann's weights. Their kT is set to two fifths of the phonons' energy, so that a parabolic band's current would be carried at that energy.", "For the coupling and the range of masses, a band is taken as a parabola in each direction, which understates α and the polaron's mass where it flattens further out. Where it doesn't reach the phonons' energy, the parabola is fitted where it comes nearest to that, and is rough. In the coupling, a split-off band counts by its Boltzmann factor at 300 K, or is left out if it's over 0.04 eV away and flat in some direction. A polaron's mass is the conductivity mass times the factor that Feynman's whole solution gives for the ellipsoid that best fits its band.", "The remaining notes are on the crystal's structure and ground state.", "Another structure of this formula, one from our own calculations in space group Cmmm, lies 21 meV per atom below the crystal."]}, "run_times": {"this_property": ["r²SCAN DFPT Γ-point phonons, permittivity and Born charges with their ground state (14 atoms, 48 k-points, further k-points of its own for the field's response): 91 s on 16 vCPUs (Intel Xeon).", "r²SCAN DFPT Γ-point phonons with their ground state (14 atoms, 180 k-points): 92 s on 16 vCPUs (Intel Xeon).", "r²SCAN single point with band energies (14 atoms, 30 k-points, bands at 56 k-points): 11 s on 16 vCPUs (Intel Xeon).", "r²SCAN single point with band energies (14 atoms, 30 k-points, bands at 169 k-points): 1.8 min on 4 vCPUs (Intel Xeon).", "Together these used 59 vCPU-minutes."]}}